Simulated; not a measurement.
{"step": "AlH3I* → AlH2I* + H*", "face": "Al₃Ti(110)", "about": "Part of a network of reactions for the thermal atomic layer deposition of Al3Ti on itself. The slab was cut from the crystal at rev-vdW-DF2's lattice (a = 3.833, c = 8.610 Å), and is 8.1 Å thick, with its lowest 57% of atoms held and Al outermost. In rev-vdW-DF2 it had the lowest surface energy of 23 endings of 9 low-index faces that aren't polar, each in its smallest cell, at chemical potentials midway between those of the film's equilibria with its two neighbouring solids. In rev-vdW-DF2's tests of this slab with Cl, CO and an adatom, a finer k-mesh than the energies' moved an energy of adsorption by up to 0.03 eV (1.9%), a wider cell (where the site was the same) by 0.007 eV (0.5%), and more held layers by 0.07 eV (4.5%), where the percentages are of those energies' mean size.", "method": "Plane-wave PAW DFT in our DFT code. rev-vdW-DF2 made the structures and vibrations, from starts that learned potentials proposed, and r²SCAN+rVV10, optB88-vdW and RPBE are single points on those structures. optB88-vdW is close kin to rev-vdW-DF2, so their agreement shows little, and RPBE has no dispersion, so it binds large fragments too weakly. A star marks what is adsorbed. Each fragment is alone in its cell on a clean face, where a film that grows is crowded and rough. Energies are electronic, with no zero-point energy unless they say so. The slab is Al66Ti18, with its lowest 48 atoms held, in a cell of 1.40 nm² by 25 Å, with a dipole correction. Its k-mesh is 2×2 shifted for structures and 3×3 shifted for energies, which are extrapolated from a Gaussian smearing of 0.2 eV. Each energy had a search for lower electronic states. rev-vdW-DF2's also tested for a magnet, and the other methods have spin only where it found one. Wavenumbers are with the slab held still, so by the reduced mass the stretch of a bond to one of its atoms is too low, by up to about half where that atom is much the lighter. Reactants and products are each at their lowest found, and apart, from runs that aren't among those timed here. Atoms count as bonded within 1.22 times the sum of their covalent radii plus 0.1 Å, and hollows of different stacking aren't told apart.", "search": "The learned potential PET-MAD began 18 scans and 40 guesses with the bonds half made, and refined the lowest, which it also tried at 24 other places. Another learned potential climbed from 32 copies of the lowest tops. DFT tried 4 of the lowest paths, and a lower one may exist. Moves between sites and conformers are taken to be faster than the step. One calculator jumped between all these structures, which is the likely cause of any warning on its trajectory's energy.", "known_errors": ["Against 15 barriers of small molecules on Ru, Rh, Ir and NiAl, derived from measurements (three are those of functionals that match molecular beams, one of them RPBE), the mean absolute error was 0.41 eV (46% of the mean size) in rev-vdW-DF2, 0.50 (55%) in r²SCAN+rVV10, 0.35 (39%) in optB88-vdW and 0.16 (18%) in RPBE. On average rev-vdW-DF2 put the 7 from the gas 0.56 eV (77%) too low, the 5 splittings on the surface 0.29 eV (31%) too low and the 3 recombinations 0.28 eV (22%) too high. In rev-vdW-DF2, 29 differences between them of over 0.2 eV (0.87 on average) were 58% off, and 86% had the right sign. So rev-vdW-DF2 missed our pass mark (0.2 eV and 25%, with differences under 50% off and 85% right in sign). RPBE met it. Trends between faces are barely tested. No measured case had a halogen, a precursor or a large ligand, or was on Mo or a silicide.", "In all 26 whole reactions that were checked against tabulated enthalpies (of metal halides, carbonyls and RuO₄), all four methods put the way from the gaseous precursor to the film too far uphill, by a mean 1.6 to 1.9 eV a molecule (47% to 57% of the mean size). Their spread doesn't show this error, and how it's shared among the steps is unknown.", "A random 162 steps were searched again on PET-MAD alone, about three times as hard and from another seed. In rev-vdW-DF2 its top was over 0.1 eV lower (about 14% of a typical barrier) in 24, and that much higher in 11. Only 10 of the lower ones were converged saddles that lead to the products, and those were at most 0.5 eV lower.", "As a test of the program alone, VASP made r²SCAN+rVV10 single points on the same structures for 1099 steps of smaller fragments without spin. Its barriers differed from our DFT code's by a mean 0.004 eV (0.6% of their mean size), and by at most 0.03."], "outcome": "The top is a saddle that was converged on DFT's forces, with a negative curvature along its mode. DFT relaxations from its two sides gave the structures before and after it. Those could stop at 0.05 eV/Å, so either may be a shelf and no true minimum.", "top_above_the_reactants_eV": {"r²SCAN+rVV10": 0.14, "optB88-vdW": 0.12, "RPBE": 0.14}, "reaction_energy_eV": {"rev-vdW-DF2": -0.1, "optB88-vdW": -0.1, "RPBE": -0.12, "signs": "agree"}, "rates": {"about": "By transition-state theory, at kT/h over the highest in free energy of the top and the two sides, with no tunnelling, diffusion or count of equivalent paths. Where two fragments meet, a constant is per site, and is to be multiplied by both coverages. The adsorbate's atoms vibrate harmonically on a rigid slab, with imaginary modes and those under 50 cm⁻¹ raised to that, which understates the entropy of what is loosely bound.", "°C": [200, 300, 400], "forward": {"rev-vdW-DF2_zero_point_change_to_the_top_eV": -0.06, "rev-vdW-DF2_prefactor_over_the_top_at_300_°C_per_s": "1.9e+13", "log10_rate_constant_per_s": {"rev-vdW-DF2": [12.6, 12.8, 12.9], "r²SCAN+rVV10": [12.3, 12.6, 12.7], "optB88-vdW": [12.5, 12.7, 12.8], "RPBE": [12.3, 12.5, 12.7], "range": [0.3, 0.3, 0.2], "range_without_RPBE": [0.3, 0.2, 0.2]}}, "backward": {"rev-vdW-DF2_zero_point_change_to_the_top_eV": -0.06, "rev-vdW-DF2_prefactor_over_the_top_at_300_°C_per_s": "2.4e+13", "log10_rate_constant_per_s": {"rev-vdW-DF2": [11.7, 12.1, 12.3], "r²SCAN+rVV10": [11.3, 11.8, 12.1], "optB88-vdW": [11.6, 12.0, 12.3], "RPBE": [11.2, 11.7, 12.0], "range": [0.5, 0.4, 0.3], "range_without_RPBE": [0.4, 0.3, 0.2]}}}, "in_rev-vdW-DF2": {"apart": {"AlH3I*": "Al to 2 Al and 1 Ti; H to 1 Al (×2); H to 1 Al and 1 Ti", "AlH2I*": "Al to 4 Al and 1 Ti; H to 1 Al (×2)", "H*": "H to 2 Al and 1 Ti"}, "along_the_path": {"before": {"eV_against_the_top_on_the_structures_mesh": -0.01, "parting_Al1–H4_Å": 1.89, "bonded": "Al to 3 Al and 1 Ti; H to 1 Al; H to 1 Al and 1 Ti; I to 1 Al"}, "top": {"eV_against_the_top_on_the_structures_mesh": 0.0, "parting_Al1–H4_Å": 2.1, "bonded": "Al to 3 Al and 1 Ti; H to 1 Al; H to 1 Al and 1 Ti; I to 1 Al"}, "after": {"eV_against_the_top_on_the_structures_mesh": -0.01, "parting_Al1–H4_Å": 2.42, "bonded": "Al to 3 Al and 1 Ti; H to 1 Al; H to 2 Al and 1 Ti; I to 1 Al"}}, "at_the_top": {"bonds_to_the_slab_Å": {"Al1–Al(s)": [2.61, 3.02, 3.05], "Al1–Ti(s)": [2.74], "H3–Al(s)": [1.74], "H4–Ti(s)": [1.86], "H4–Al(s)": [1.95], "I5–Al(s)": [2.83]}, "own_bonds_Å": {"Al1–H2": 1.61, "Al1–H3": 1.78, "Al1–I5": 2.75}, "bader_charge_e": -1.63, "bader_charges_e": {"Al1": 1.52, "H2": -0.7, "H3": -0.88, "H4": -0.85, "I5": -0.71}, "work_function_eV": {"clean": 4.3, "with_it": 4.56}, "d_band_centre_of_the_bonded_atoms_when_clean_eV": 1.23, "largest_move_of_a_slab_atom_Å": 0.14, "wavenumbers_cm-1": "210i 31 42 81 184 206 241 418 468 588 593 1148 1300 1308 1772", "structure_Å": "Al1 0.00 0.00 1.45; H2 -0.59 1.06 2.50; H3 -0.98 -1.46 1.73; H4 1.61 0.58 0.23; I5 2.04 -1.26 2.80; Ti(s) 0.50 0.26 -1.23; Al(s) -0.95 -2.00 0.07; Al(s) 1.87 -1.97 0.07; Al(s) -0.92 2.46 -0.03; Al(s) 1.82 2.50 -0.04"}}, "run_times": ["a search for a fragment's poses with the learned potential PET-MAD (89 atoms): 177 s on 16 vCPUs (AMD EPYC).", "a search for a step's saddles with the learned potential PET-MAD (89 atoms): 427 s on 16 vCPUs (AMD EPYC).", "rev-vdW-DF2 search for a saddle and its ends in our DFT code, with the learned potential PET-MAD choosing the steps, 2 runs (89 atoms): 381 to 524 s each on 16 vCPUs (AMD EPYC, Intel Xeon).", "rev-vdW-DF2 relaxation of a slab in our DFT code (84 atoms): 22 s on 16 vCPUs (AMD EPYC).", "rev-vdW-DF2 single point on a slab in our DFT code, with a search for lower electronic states, 3 runs (84 to 89 atoms): 16 to 228 s each on 16 vCPUs (AMD EPYC).", "r²SCAN+rVV10 single point on a slab in our DFT code, with a search for lower electronic states, 2 runs (84 to 89 atoms): 87 to 127 s each on 16 vCPUs (AMD EPYC).", "optB88-vdW single point on a slab in our DFT code, with a search for lower electronic states, 2 runs (84 to 89 atoms): 23 to 45 s each on 16 vCPUs (AMD EPYC).", "RPBE single point on a slab in our DFT code, with a search for lower electronic states, 2 runs (84 to 89 atoms): 21 to 37 s each on 16 vCPUs (AMD EPYC).", "searches for saddles and their ends with a learned potential, and not DFT (89 atoms): 19 s on one shared H100.", "rev-vdW-DF2 force constants of an adsorbate by finite differences in our DFT code (89 atoms): 306 s on 16 vCPUs (AMD EPYC)."]}